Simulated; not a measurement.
{"series": "elimination from an adsorbed fragment, as the top layers change (reaction: SiHCl* → Si* + HCl(g); crystal: Si; face: (001)-2×1; cover of the other sites: H; site: the two atoms of one dimer, bridged)", "what_changes": "the top layers", "about": "These values are gathered from the members' own records, and the series may have further members that aren't given here. A pair of members is compared in the methods that have both. The methods disagree on it if two put it in opposite orders, each by more than any stated margin, and it's otherwise too close to tell if one is within that margin. Signs are counted likewise. A percentage is null where the mean size is within the margin. Agreement between methods doesn't show that they're right.", "quantities": [{"quantity": "the barrier from the lowest earlier minimum on the surface to the saddle, in eV", "methods_and_checks": ["Plane-wave PAW DFT on slabs in the DFT code, with no zero-point terms. A learned potential proposed the structures, r²SCAN+rVV10 converged them, and any other method is a single point on those. This sort of step hasn't been checked against measurements. Where 17 of our saddles' energies from the gas were set against experiments, mostly for small molecules on silicon and metals, r²SCAN+rVV10 was off by 0.38 eV on average (70% of their mean size), and too low in 16. On the same structures the error was 0.30 eV (55%) in rev-vdW-DF2, 0.28 eV (51%) in RPBE. RPBE has no dispersion term, so can put a state that dispersion binds, as it does a large adsorbed molecule, far too high. The methods' agreement is therefore also counted without it. A value “on a cluster” is a hybrid's on the slab, corrected to the named method on a cluster that is cut from it, and so isn't independent of that hybrid's."], "members": [{"member": "the crystal's own, bridging the two atoms of one dimer (Si and Si)", "r²SCAN+rVV10": 2.63, "CCSD(T) on a cluster": 2.76, "HSE06-D3(BJ)": 2.62, "rev-vdW-DF2": 2.39, "RPBE": 2.39, "ωB97M-V on a cluster": 2.76}, {"member": "with its top layer of Ge, bridging the two atoms of one dimer (Ge and Ge)", "r²SCAN+rVV10": 2.63, "CCSD(T) on a cluster": 2.79, "HSE06-D3(BJ)": 2.64, "rev-vdW-DF2": 2.38, "RPBE": 2.37, "ωB97M-V on a cluster": 2.78}], "agreement": {"margin": 0.03, "all methods but CCSD(T) on a cluster and RPBE and ωB97M-V on a cluster": {"on_each_member's_sign": {"agree": 2, "disagree": 0}, "on_each_pair's_order": {"agree": 0, "disagree": 0, "too_close_to_tell": 1}}, "all methods": {"on_each_member's_sign": {"agree": 2, "disagree": 0}, "on_each_pair's_order": {"agree": 0, "disagree": 0, "too_close_to_tell": 1}}, "HSE06-D3(BJ) against r²SCAN+rVV10": {"on_each_member's_sign": {"agree": 2, "disagree": 0}, "on_each_pair's_order": {"agree": 0, "disagree": 0, "too_close_to_tell": 1}, "mean_difference": 0.0, "mean_absolute_difference_as_percent_of_the_mean_size": 0.4, "mean_absolute_difference_in_changes_between_members_as_percent_of_their_mean_size": null}, "rev-vdW-DF2 against r²SCAN+rVV10": {"on_each_member's_sign": {"agree": 2, "disagree": 0}, "on_each_pair's_order": {"agree": 0, "disagree": 0, "too_close_to_tell": 1}, "mean_difference": -0.245, "mean_absolute_difference_as_percent_of_the_mean_size": 9.3, "mean_absolute_difference_in_changes_between_members_as_percent_of_their_mean_size": null}, "CCSD(T) on a cluster against r²SCAN+rVV10": {"on_each_member's_sign": {"agree": 2, "disagree": 0}, "on_each_pair's_order": {"agree": 0, "disagree": 0, "too_close_to_tell": 1}, "mean_difference": 0.145, "mean_absolute_difference_as_percent_of_the_mean_size": 5.5, "mean_absolute_difference_in_changes_between_members_as_percent_of_their_mean_size": null}, "RPBE against r²SCAN+rVV10": {"on_each_member's_sign": {"agree": 2, "disagree": 0}, "on_each_pair's_order": {"agree": 0, "disagree": 0, "too_close_to_tell": 1}, "mean_difference": -0.25, "mean_absolute_difference_as_percent_of_the_mean_size": 9.5, "mean_absolute_difference_in_changes_between_members_as_percent_of_their_mean_size": null}, "ωB97M-V on a cluster against r²SCAN+rVV10": {"on_each_member's_sign": {"agree": 2, "disagree": 0}, "on_each_pair's_order": {"agree": 0, "disagree": 0, "too_close_to_tell": 1}, "mean_difference": 0.14, "mean_absolute_difference_as_percent_of_the_mean_size": 5.3, "mean_absolute_difference_in_changes_between_members_as_percent_of_their_mean_size": null}}}, {"quantity": "the largest rise on the whole way from the reactants to the products, any desorption included, in eV", "methods_and_checks": ["Plane-wave PAW DFT on slabs in the DFT code, with no zero-point terms. A learned potential proposed the structures, r²SCAN+rVV10 converged them, and any other method is a single point on those. This sort of step hasn't been checked against measurements. Where 17 of our saddles' energies from the gas were set against experiments, mostly for small molecules on silicon and metals, r²SCAN+rVV10 was off by 0.38 eV on average (70% of their mean size), and too low in 16. On the same structures the error was 0.30 eV (55%) in rev-vdW-DF2, 0.28 eV (51%) in RPBE. RPBE has no dispersion term, so can put a state that dispersion binds, as it does a large adsorbed molecule, far too high. The methods' agreement is therefore also counted without it. A value “on a cluster” is a hybrid's on the slab, corrected to the named method on a cluster that is cut from it, and so isn't independent of that hybrid's."], "members": [{"member": "the crystal's own, bridging the two atoms of one dimer (Si and Si)", "r²SCAN+rVV10": 2.63, "CCSD(T) on a cluster": 2.76, "HSE06-D3(BJ)": 2.62, "rev-vdW-DF2": 2.39, "RPBE": 2.39, "ωB97M-V on a cluster": 2.76}, {"member": "with its top layer of Ge, bridging the two atoms of one dimer (Ge and Ge)", "r²SCAN+rVV10": 2.63, "CCSD(T) on a cluster": 2.79, "HSE06-D3(BJ)": 2.64, "rev-vdW-DF2": 2.38, "RPBE": 2.37, "ωB97M-V on a cluster": 2.78}], "agreement": {"margin": 0.03, "all methods but CCSD(T) on a cluster and RPBE and ωB97M-V on a cluster": {"on_each_member's_sign": {"agree": 2, "disagree": 0}, "on_each_pair's_order": {"agree": 0, "disagree": 0, "too_close_to_tell": 1}}, "all methods": {"on_each_member's_sign": {"agree": 2, "disagree": 0}, "on_each_pair's_order": {"agree": 0, "disagree": 0, "too_close_to_tell": 1}}, "HSE06-D3(BJ) against r²SCAN+rVV10": {"on_each_member's_sign": {"agree": 2, "disagree": 0}, "on_each_pair's_order": {"agree": 0, "disagree": 0, "too_close_to_tell": 1}, "mean_difference": 0.0, "mean_absolute_difference_as_percent_of_the_mean_size": 0.4, "mean_absolute_difference_in_changes_between_members_as_percent_of_their_mean_size": null}, "rev-vdW-DF2 against r²SCAN+rVV10": {"on_each_member's_sign": {"agree": 2, "disagree": 0}, "on_each_pair's_order": {"agree": 0, "disagree": 0, "too_close_to_tell": 1}, "mean_difference": -0.245, "mean_absolute_difference_as_percent_of_the_mean_size": 9.3, "mean_absolute_difference_in_changes_between_members_as_percent_of_their_mean_size": null}, "CCSD(T) on a cluster against r²SCAN+rVV10": {"on_each_member's_sign": {"agree": 2, "disagree": 0}, "on_each_pair's_order": {"agree": 0, "disagree": 0, "too_close_to_tell": 1}, "mean_difference": 0.145, "mean_absolute_difference_as_percent_of_the_mean_size": 5.5, "mean_absolute_difference_in_changes_between_members_as_percent_of_their_mean_size": null}, "RPBE against r²SCAN+rVV10": {"on_each_member's_sign": {"agree": 2, "disagree": 0}, "on_each_pair's_order": {"agree": 0, "disagree": 0, "too_close_to_tell": 1}, "mean_difference": -0.25, "mean_absolute_difference_as_percent_of_the_mean_size": 9.5, "mean_absolute_difference_in_changes_between_members_as_percent_of_their_mean_size": null}, "ωB97M-V on a cluster against r²SCAN+rVV10": {"on_each_member's_sign": {"agree": 2, "disagree": 0}, "on_each_pair's_order": {"agree": 0, "disagree": 0, "too_close_to_tell": 1}, "mean_difference": 0.14, "mean_absolute_difference_as_percent_of_the_mean_size": 5.3, "mean_absolute_difference_in_changes_between_members_as_percent_of_their_mean_size": null}}}, {"quantity": "the reaction energy, in eV", "methods_and_checks": ["Plane-wave PAW DFT on slabs in the DFT code, with no zero-point terms. A learned potential proposed the structures, r²SCAN+rVV10 converged them, and any other method is a single point on those. This sort of step hasn't been checked against measurements. Where 17 of our saddles' energies from the gas were set against experiments, mostly for small molecules on silicon and metals, r²SCAN+rVV10 was off by 0.38 eV on average (70% of their mean size), and too low in 16. On the same structures the error was 0.30 eV (55%) in rev-vdW-DF2, 0.28 eV (51%) in RPBE. RPBE has no dispersion term, so can put a state that dispersion binds, as it does a large adsorbed molecule, far too high. The methods' agreement is therefore also counted without it. A value “on a cluster” is a hybrid's on the slab, corrected to the named method on a cluster that is cut from it, and so isn't independent of that hybrid's."], "members": [{"member": "the crystal's own, bridging the two atoms of one dimer (Si and Si)", "r²SCAN+rVV10": 2.57, "HSE06-D3(BJ)": 2.53, "rev-vdW-DF2": 2.25, "RPBE": 2.02, "ωB97M-V on a cluster": 2.44}, {"member": "with its top layer of Ge, bridging the two atoms of one dimer (Ge and Ge)", "r²SCAN+rVV10": 2.43, "CCSD(T) on a cluster": 2.23, "HSE06-D3(BJ)": 2.35, "rev-vdW-DF2": 2.07, "RPBE": 1.84, "ωB97M-V on a cluster": 2.28}], "agreement": {"margin": 0.03, "all methods but RPBE and ωB97M-V on a cluster and CCSD(T) on a cluster": {"on_each_member's_sign": {"agree": 2, "disagree": 0}, "on_each_pair's_order": {"agree": 1, "disagree": 0}}, "all methods": {"on_each_member's_sign": {"agree": 2, "disagree": 0}, "on_each_pair's_order": {"agree": 1, "disagree": 0}}, "HSE06-D3(BJ) against r²SCAN+rVV10": {"on_each_member's_sign": {"agree": 2, "disagree": 0}, "on_each_pair's_order": {"agree": 1, "disagree": 0}, "mean_difference": -0.06, "mean_absolute_difference_as_percent_of_the_mean_size": 2.4, "mean_absolute_difference_in_changes_between_members_as_percent_of_their_mean_size": 28.6}, "rev-vdW-DF2 against r²SCAN+rVV10": {"on_each_member's_sign": {"agree": 2, "disagree": 0}, "on_each_pair's_order": {"agree": 1, "disagree": 0}, "mean_difference": -0.34, "mean_absolute_difference_as_percent_of_the_mean_size": 13.6, "mean_absolute_difference_in_changes_between_members_as_percent_of_their_mean_size": 28.6}, "RPBE against r²SCAN+rVV10": {"on_each_member's_sign": {"agree": 2, "disagree": 0}, "on_each_pair's_order": {"agree": 1, "disagree": 0}, "mean_difference": -0.57, "mean_absolute_difference_as_percent_of_the_mean_size": 22.8, "mean_absolute_difference_in_changes_between_members_as_percent_of_their_mean_size": 28.6}, "ωB97M-V on a cluster against r²SCAN+rVV10": {"on_each_member's_sign": {"agree": 2, "disagree": 0}, "on_each_pair's_order": {"agree": 1, "disagree": 0}, "mean_difference": -0.14, "mean_absolute_difference_as_percent_of_the_mean_size": 5.6, "mean_absolute_difference_in_changes_between_members_as_percent_of_their_mean_size": 14.3}}}]}